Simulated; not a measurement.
{"formula": "Th2H2TeS2", "space_group": "R-3m", "property": "relaxed structure and formation energy", "method": {"name": "r²SCAN+rVV10", "program": "our DFT code", "known_error": "On layered crystals in our tests, it missed measured formation enthalpies by 0.08 eV per atom and volumes by 1.9% on average. Its competing phases and elements may have used any of our builds. Put on one zero, their energies agreed within 0.13 meV per atom in nine of ten, but about one magnetic run in fifty ended in another state."}, "notes": ["A learned potential took the relaxation's first steps, and DFT finished it. No distortion of lower symmetry was looked for, except any that an order of spins or orbitals brings, so the crystal may be unstable against one.", "The values with spin–orbit coupling rest on a further run, with no atom moved. All the others leave it out. In our tests on ThN and ThTe, the coupling raised the formation energy by 0.01 eV per atom in our DFT code, but by 0.06 and 0.03 in VASP.", "The hull is built from a list of measured and predicted phases of these elements, in the same method. Most of those were relaxed by a learned potential and then loosely by DFT, which in a few left the potential's cell as it was.", "In our tests the cohesive energies of Th to Cm missed by up to 1 eV per atom.", "The formation energy leaves out zero-point energy, which matters with so much hydrogen.", "Our list of phases has no other structure of this formula, so none was compared.", "Thorium has no stable isotope, so this crystal is radioactive.", "The gap in r²SCAN+rVV10 is typically 20 to 30% too narrow, by our tests.", "With spin–orbit coupling a gap in r²SCAN+rVV10 is usually too narrow, so it needn't be nearer the real one than the gap without."], "structure": {"cell": {"a": 4.079, "c": 31.598}, "sites": [["Th", "6c", 0, 0, 0.2595], ["H", "6c", 0, 0, 0.3995], ["Te", "3a", 0, 0, 0], ["S", "6c", 0, 0, 0.1202]], "relaxed_in": "r²SCAN+rVV10", "before_relaxation": {"source": "a calculated one from the Alexandria database", "space_group": "R-3m", "cell": {"a": 4.086, "c": 33.168}, "sites": [["Th", "6c", 0, 0, 0.2629], ["H", "6c", 0, 0, 0.3962], ["Te", "3a", 0, 0, 0], ["S", "6c", 0, 0, 0.1147]]}}, "values": {"formation_energy_eV_per_atom": -1.541, "energy_above_hull_meV_per_atom": 47, "cohesive_energy_eV_per_atom": 5.26, "band_gap_eV": 2.96, "gap_is_direct": false, "least_direct_gap_eV": 3.07, "density_g_per_cm3": 7.2, "volume_Å3_per_atom": 21.68, "magnetic_order": "none", "formation_energy_with_spin_orbit_eV_per_atom": -1.539, "band_gap_with_spin_orbit_eV": 2.77, "least_direct_gap_with_spin_orbit_eV": 2.77, "dimensions_of_bonding": 2, "is_polar": false, "nearest_neighbours_Å": {"Th–H": 2.37, "Th–S": 2.77, "H–Te": 3.15}, "neighbours": {"Th": "3 H at 2.37 Å, 3 S at 2.77 Å and 3 Te at 3.31 Å", "H": "3 Th at 2.37 Å", "Te": "6 H at 3.15 Å and 6 Th at 3.31 Å", "S": "3 Th at 2.77 Å"}, "lowest_mixture_of_other_formulas": [{"formula": "ThH2S", "space_group": "Pmmn", "share_of_atoms": 0.571, "formation_energy_eV_per_atom": -1.297, "structure_is_from": "Alexandria"}, {"formula": "ThTeS", "space_group": "Pnma", "share_of_atoms": 0.429, "formation_energy_eV_per_atom": -1.975, "structure_is_by_analogy": true}], "energy_above_that_mixture_meV_per_atom": 47}, "notes_on_the_results": {"notes": ["Through its 3 H, 3 Te and 3 S, Th shares faces with 6 Th, edges with 3 Th, and corners with 3 Th.", "The strongest bonds, judged by their lengths, form layers, and the shortest contact between those is S–S at 3.76 Å.", "The formation energy is relative to fcc Th, H₂ molecules, trigonal Te and orthorhombic S₈.", "No moments survive from a start with parallel spins.", "The band gap is indirect, from a point near k = (0.19, 0.2, 1.45) to Γ. The least direct gap lies at Γ. Here k is in the reciprocal axes of the conventional cell."]}, "run_times": {"relaxation_and_ground_state": ["The learned potential PET-MAD, first guess at the structure, which DFT may not use (7 atoms): 11 s on 4 vCPUs (Intel Xeon).", "Our DFT code, r²SCAN+rVV10 single point, 2 runs (7 atoms): 6 s (49 k-points) and 9 s (64 k-points, spin-polarised) on 4 vCPUs (Intel Xeon).", "Our DFT code, r²SCAN+rVV10 relaxation, 2 runs (7 atoms): 12 s (100 k-points, 2 steps) and 17 s (64 k-points, 8 steps) on 4 vCPUs (Intel Xeon).", "Our DFT code, r²SCAN+rVV10 relaxation (7 atoms, 338 k-points, 2 steps): 6 s on 16 vCPUs (Intel Xeon).", "Our DFT code, r²SCAN+rVV10 single point with band energies, 3 runs (7 atoms, 100 k-points): from 8 s (bands at 26 k-points) to 11 s (bands at 40 k-points) on 4 vCPUs (Intel Xeon), summing to 30 s.", "Our DFT code, r²SCAN+rVV10+SOC single point with band energies (7 atoms, 49 k-points, bands at 11 k-points): 12 s on 4 vCPUs (Intel Xeon).", "Our DFT code, r²SCAN+rVV10+SOC single point with band energies (7 atoms, 49 k-points, with a search for the band edges over many further k-points): 9 s on 16 vCPUs (Intel Xeon).", "Together these used 10 vCPU-minutes."]}}